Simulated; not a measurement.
{"subject": "Diffusion of one Pb adatom on Ir(111)", "series": ["Adatoms on Ir(111), in which the adatom changes", "Pb adatoms on metals' close-packed faces, in which the substrate's metal changes"], "substrate": "The cell has Ir₆₄ and one adatom, in 10.84 × 10.84 Å at 60°, and is 22.1 Å high. It was cut from the fcc crystal (a = 3.834 Å in r²SCAN+rVV10), with close-packed rows along x, and its lowest 32 atoms are held. The clean slab was relaxed in each semilocal method, also from one random shake, which found nothing lower by over 0.02 eV. No other reconstruction was tried, whatever the real face does.", "method": {"r²SCAN+rVV10": "Plane-wave PAW in the DFT code, with a cutoff of 570 eV (the middle of a smooth one), 3 × 3 k-points centred on Γ, Gaussian smearing of 0.15 eV extrapolated to zero, and a dipole correction. Sites and saddles were run without spin, unless a test of each found a lower magnetic state. Each site and saddle is converged to 0.03 eV/Å on DFT's own forces, and each saddle's DFT curvature along its path is negative or nearly zero, unless a doubt says otherwise. Forces had an SCF tolerance of 1e-6 eV an atom, which is looser than the default. Each energy had the default, and the program's search for lower electronic states.", "PBEsol": "Converged in the same way at its own lattice constant (-0.1%), with a cutoff of 420 eV. Its points began at r²SCAN+rVV10's, and it had no search of its own for other sites or paths.", "RPBE": "Converged in the same way at its own lattice constant (+1.4%), with a cutoff of 420 eV. Its points began at r²SCAN+rVV10's, and it had no search of its own for other sites or paths.", "search": "The learned potential PET-MAD-S v1.6.0 and then PET-OMat-S v1.0.0, corrected to this case's 12 r²SCAN+rVV10 points, proposed the structures. From 6 unlike places it found 2 sites and traced 1 path between sites, and 4 exchanges with one surface atom, of which DFT followed the lowest if it came within about 0.6 eV of the hops. Every energy here is DFT's, but which sites a saddle joins, and the stability of each point in other directions, rest on that corrected potential. An exchange that DFT didn't follow can still end far below the adatom's lowest site.", "left_out": "The energies have no zero-point or thermal part, and no spin–orbit coupling. The cell is neutral, and the surface has no defects but those named."}, "known_errors": ["Against 87 measured barriers on flat faces, mostly of metals, r²SCAN+rVV10's median error is 26% (0.08 eV), more often too high than too low, which misses our mark of 20%. Between cases that share an adatom or a substrate and differ by over 0.1 eV, it has the right order in 169 of 186 pairs, with a mean error of 47% of the mean difference. The measurements have errors too, and those of different laboratories sometimes differ severalfold. On the 67 that all three have, the median errors are 25% in r²SCAN+rVV10, 26% in PBEsol and 19% in RPBE.", "Against 26 measured adsorption energies of metal atoms, nearly all on metals, r²SCAN+rVV10's median error is 26% (0.53 eV; always guessing the measured median gives 15%), and it binds too strongly in 21. That misses our mark of 10%.", "A harder search from other starts, begun on another potential, was made for 24 random cases of this sort. It changed none of 31 barriers by over 0.03 eV, and 2 more had a value in only one of the searches. Rearranged structures are only met by chance, and it met one over 0.1 eV below the usual search's lowest in 1 of those cases. In one its lowest site was 1.6 eV (20%) higher.", "In 15 random cases on flat metals, two more layers with a finer k-mesh and more vacuum changed barriers by a mean of 0.01 eV (2% of their mean size) and at most 0.03 eV, and adsorption energies by a mean of 0.04 eV (1% or less of their mean size) and at most 0.14 eV. In 1 case the larger cell gave no barrier. In one more the two cells' lowest sites were unlike structures, 2.8 eV apart.", "In 11 random cases on flat metals, a wider cell changed barriers by a mean of 0.01 eV (3% of their mean size) and at most 0.07 eV, and adsorption energies by a mean of 0.04 eV (1% of their mean size) and at most 0.11 eV. In one more the two cells' lowest sites were unlike structures, 1.1 eV apart."], "meanings": "An adsorption energy is from the clean slab and the free atom, and is negative where the atom binds. A barrier for hopping is the highest saddle on the lowest route that was found from the adatom's lowest site to a copy of it, less that site's energy. A structure counts as rearranged, and not as a site, if an atom of the slab has left its place, or if the adatom lies over 2 Å below where it would touch the slab from above (by covalent radii).", "energies_eV": {"barrier for hopping, in the easiest direction": {"r²SCAN+rVV10": 0.094, "PBEsol": 0.086, "RPBE": 0.072}, "adsorption energy": {"r²SCAN+rVV10": -4.599, "PBEsol": -4.654, "RPBE": -3.782}}, "agreement_between_methods": ["The barrier for hopping spans 0.022 eV among these 3 methods, or 26% of their mean size.", "The adsorption energy spans 0.872 eV among these 3 methods, or 20% of their mean size.", "They agree on the sign of each energy that more than one of them gives."], "rates_per_second": {"about": "At 25, 100, 250 and 400 °C, for crossing one copy of that saddle from the site that its barrier counts from, by transition-state theory with no tunnelling or recrossing. Every method takes r²SCAN+rVV10's prefactors, which treat the adatom alone, on a held slab, as a quantum harmonic oscillator. The prefactors haven't been checked against measurements, and an error of 0.1 eV in a barrier changes a rate 49-fold at 25 °C and 5.6-fold at 400 °C.", "hopping, in the easiest direction": {"prefactor": "8.7e11, 8.7e11, 8.7e11, 8.7e11 (from vibrations of 1.2, 1.2 and 3.6 THz at the site, and 1.7 and 3.7 THz across the saddle)", "note": "The barrier is under 3 kT from 25 °C in RPBE, and from 100 °C in r²SCAN+rVV10 and PBEsol. The motion is then no longer by separate hops, and the rate is only a scale.", "r²SCAN+rVV10": "2.2e10, 4.7e10, 1.1e11, 1.7e11", "PBEsol": "3.1e10, 6.0e10, 1.3e11, 2.0e11", "RPBE": "5.3e10, 9.3e10, 1.8e11, 2.5e11", "fastest_over_slowest": "2.4, 2, 1.6, 1.5"}}, "routes_in_r²SCAN+rVV10": {"barrier for hopping, in the easiest direction": "Routes of this height span the whole plane. On the corrected potential one of them has 2 moves, of 1.6 and 1.6 Å, and advances by (1.4, -2.4) Å."}, "sites_and_saddles_in_r²SCAN+rVV10": {"lowest site": {"place": "an fcc hollow (above no atom of the second layer)", "nearest_neighbours_A": "3 Ir at 2.80", "height_over_the_clean_slab's_outermost_atom_A": 2.33, "most_displaced_atom_of_the_slab": "Ir, by 0.05 Å", "adatom's_Bader_charge_e": 0.64, "adatom's_Hirshfeld_moment_muB": 0.0, "change_in_the_work_function_eV": -0.62, "atoms_around_the_adatom_A": "Pb 0.00 0.00 0.00; Ir 0.00 1.60 -2.30; Ir 1.38 -0.80 -2.30; Ir -1.38 -0.80 -2.30; Ir 2.73 1.57 -2.32; Ir -2.73 1.57 -2.32; Ir 0.00 -3.15 -2.32"}, "saddle of the hop": {"energy_over_the_lowest_site_eV": 0.094, "place": "a bridge", "nearest_neighbours_A": "2 Ir at 2.72", "height_over_the_clean_slab's_outermost_atom_A": 2.35, "most_displaced_atom_of_the_slab": "Ir, by 0.06 Å", "adatom's_Bader_charge_e": 0.65, "adatom's_Hirshfeld_moment_muB": 0.0, "change_in_the_work_function_eV": -0.67, "adatom's_rough_share_of_the_motion_along_the_path": 0.99, "atoms_around_the_adatom_A": "Pb 0.00 0.00 0.00; Ir -0.68 -1.23 -2.33; Ir 0.73 1.21 -2.33; Ir -2.03 1.17 -2.32; Ir 2.06 -1.19 -2.33; Ir -3.39 -1.19 -2.35; Ir -0.66 3.53 -2.36; Ir 0.70 -3.55 -2.35; Ir 3.42 1.17 -2.35"}, "other site 1": {"energy_over_the_lowest_site_eV": 0.013, "place": "an hcp hollow (above an atom of the second layer)", "nearest_neighbours_A": "3 Ir at 2.80", "height_over_the_clean_slab's_outermost_atom_A": 2.32, "most_displaced_atom_of_the_slab": "Ir, by 0.06 Å", "adatom's_Bader_charge_e": 0.65, "adatom's_Hirshfeld_moment_muB": 0.0, "change_in_the_work_function_eV": -0.62, "atoms_around_the_adatom_A": "Pb 0.00 0.00 0.00; Ir 1.40 0.81 -2.28; Ir 0.00 -1.62 -2.28; Ir -1.40 0.81 -2.28; Ir 2.72 -1.57 -2.32; Ir 0.00 3.15 -2.32; Ir -2.73 -1.57 -2.32"}}, "clean_surface": {"work_function_eV": {"r²SCAN+rVV10": 5.57, "PBEsol": 5.57, "RPBE": 5.31}, "top_layer's_d_band_centre_from_the_Fermi_level_eV": {"r²SCAN+rVV10": {"Ir": -2.32}}}, "free_atom": {"moment_muB": {"r²SCAN+rVV10": 2.0, "PBEsol": 2.0, "RPBE": 2.0}, "has_fractional_occupations_in": ["PBEsol"]}, "run_times": ["r²SCAN+rVV10 relaxation of a bulk metal in the DFT code (1 atoms): 12 s on 8 vCPUs (AMD EPYC).", "r²SCAN+rVV10 relaxation of a clean slab (64 atoms): 551 s on 16 vCPUs (AMD EPYC).", "search for sites and paths on the learned potential PET-MAD-S v1.6.0 (65 atoms): 134 s on 8 vCPUs (AMD EPYC).", "r²SCAN+rVV10 single points that steer the search in the DFT code, 2 runs (65 atoms): 19 to 24 s each on one H100.", "search for sites and paths on the learned potential PET-OMat-S v1.0.0, corrected to the DFT points so far, 2 runs (65 atoms): 72 to 203 s each on 8 vCPUs (AMD EPYC, Intel Xeon).", "r²SCAN+rVV10 points that settle a minimum, and its search for lower states, in the DFT code, 2 runs (65 atoms): 46 to 49 s each on one H100.", "r²SCAN+rVV10 points that settle a saddle, and its search for lower states, in the DFT code (65 atoms): 60 s on one H100.", "r²SCAN+rVV10 single point of a clean slab, with the search for lower states, in the DFT code (64 atoms): 474 s on 16 vCPUs (AMD EPYC).", "r²SCAN+rVV10 states of a free atom in the DFT code (1 atoms): 298 s on 8 vCPUs (AMD EPYC).", "r²SCAN+rVV10 single points for the adatom's vibrations in the DFT code, 2 runs (65 atoms): 28 to 39 s each on one H100.", "PBEsol relaxation of a bulk metal in the DFT code (1 atoms): 8 s on 8 vCPUs (AMD EPYC).", "PBEsol relaxation of a clean slab, 2 runs (64 atoms): 17 to 185 s each on 16 vCPUs (AMD EPYC).", "PBEsol single point of a clean slab, with the search for lower states, in the DFT code (64 atoms): 175 s on 16 vCPUs (AMD EPYC).", "PBEsol states of a free atom in the DFT code (1 atoms): 67 s on 8 vCPUs (AMD EPYC).", "PBEsol points that settle a minimum, and its search for lower states, in the DFT code, 2 runs (65 atoms): 28 to 33 s each on one H100.", "PBEsol points that settle a saddle, and its search for lower states, in the DFT code (65 atoms): 28 s on one H100.", "RPBE relaxation of a bulk metal in the DFT code (1 atoms): 9 s on 8 vCPUs (AMD EPYC).", "RPBE relaxation of a clean slab, 2 runs (64 atoms): 16 to 190 s each on 16 vCPUs (AMD EPYC).", "RPBE single point of a clean slab, with the search for lower states, in the DFT code (64 atoms): 210 s on 16 vCPUs (AMD EPYC).", "RPBE states of a free atom in the DFT code (1 atoms): 34 s on 8 vCPUs (AMD EPYC).", "RPBE points that settle a minimum, and its search for lower states, in the DFT code, 2 runs (65 atoms): 22 to 26 s each on one H100.", "RPBE points that settle a saddle, and its search for lower states, in the DFT code (65 atoms): 33 s on one H100."]}